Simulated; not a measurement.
{"material": "Ge₀.₈₇₅Sn₀.₁₂₅/Ge on Ge(001)", "family": "junctions of silicon, germanium and tin", "design": {"substrate": "Ge", "face": "001", "first": "Ge0.875Sn0.125", "second": "Ge"}, "junction": "Ge₀.₈₇₅Sn₀.₁₂₅/Ge on Ge(001)", "substrate": "Ge", "face": "001", "method": "VASP 6.6.1, with our DFT code for larger cells. Each layer is strained to the substrate's lattice and relaxed in r²SCAN+rVV10. Its band edges are HSE06's, plus the shift that spin–orbit coupling gives the valence edge in r²SCAN. A superlattice of the two, relaxed in r²SCAN, lines them up. An alloy's conduction edge is the centre of its lowest unfolded valley. An alloy's valence edge comes from the centre of its cell's three top levels, split again by the standard three-band formula, with its parents' calculated splitting under this strain and the cell's own strength of spin–orbit coupling. For the first layer, our DFT code then relaxed the small cell and several random ones of 256 atoms in r²SCAN+rVV10, under the same strain, and calculated their levels in HSE06. The random cells' mean edges take the place of the small cell's. They are lined up with that cell by the mean potential at their atoms. The two programs' energies are matched at the small cell's highest filled and lowest empty levels, and our DFT code's unfolded weights are scaled to match VASP's in the small cell. The superlattice, the spin–orbit shift and the structures that are shown are the small cell's. In each random cell, the top levels that the strain leaves within 0.1 eV of the highest are averaged and split again, and a valley's centre leaves out levels over 1 eV above its median.", "check_against_measurements": {"summary": "Against 19 measured junctions on (001), the barrier for holes missed by 0.10 eV on average, which passed narrowly. Most were measured by only one laboratory each, 17 have pure silicon as one side, and only three differ in tin, by up to 10%. The four barriers for electrons all join silicon to alloys with at most 35% germanium, so those in germanium-rich or tin alloys are unchecked, as are junctions of germanium with its tin alloys, the (110) face and the gaps.", "properties": {"barrier for holes": {"bar": "met", "least_change_taken_as_resolved": "0.2 eV"}, "barrier for electrons": {"bar": "missed, with only four measured junctions against the six needed, though those were 0.05 eV off on average", "least_change_taken_as_resolved": "0.2 eV"}}}, "limits": "The atoms are at rest and the interfaces abrupt. Each layer is taken as coherent and uniform, whether or not it could be grown so. This method's gaps are mostly too small, by up to about 0.3 eV in cubic III–V compounds, 0.5 in cubic II–VI ones and 0.9 in ZnO, so it can close a narrow gap that is really open. The random cells' standard errors are only from the scatter between them, and their edges aren't known to have converged with their size. A widely spread valley's centre is only a rough stand-in for a band edge, since real states lie below it. It depends a little on how the two programs' energies are matched, and on how far up its levels are counted. Alloys of very unlike anions can have partly localised states above their valence edge. The check against measurements was made without the larger cells, so it doesn't test that step.", "definition": "A barrier is the step in energy that a carrier meets in passing from the first layer into the second, as the mean of the superlattice's two interfaces. For electrons it is the second layer's conduction edge less the first's, and for holes the first layer's valence edge less the second's.", "barriers_eV": {"HSE06": {"electrons": 0.028, "holes": 0.204}, "HSE06 with spin–orbit coupling": {"electrons": 0.028, "holes": 0.226}}, "alignment_as_calculated": "of type I, with both carriers in the first layer, though its smaller barrier is near enough to zero for the method's error to change the type", "first_layer": {"material": "Ge0.875Sn0.125", "cell": "one special quasirandom structure of 32 atoms, and 4 random cells of 256 for its edges", "unstrained_a_by_Vegards_law_A": 5.761, "mean_strain_in_plane_percent": -1.93, "strain_along_growth_axis_percent": 1.65, "mean_tensile_stress_in_plane_GPa": -2.8, "mean_bond_lengths_A": {"Ge–Ge": 2.447, "Ge–Sn": 2.571, "Sn–Sn": 2.697}, "band_gap_eV": {"HSE06": 0.58, "HSE06 with spin–orbit coupling": 0.461}, "standard_errors_of_the_random_cells_mean_eV": {"valence_edge": 0.002, "conduction_edge": 0.005, "gap": 0.006}, "HSE06_valleys_above_conduction_edge_eV": {"Γ": [0.0], "L": [0.01, 0.01, 0.01, 0.01], "Δ": [0.17, 0.17, 0.5], "X": [0.35, 0.35, 0.64]}, "splitting_of_top_two_valence_bands_from_its_parents_under_this_strain_eV": 0.136, "small_cells_own_highest_level_above_the_valence_edge_eV": 0.048, "structure_before_relaxing": {"cell_A": [[7.99, 0.0, 0.0], [0.0, 7.99, 0.0], [0.0, 0.0, 11.735]], "symbols": ["Ge", "Ge", "Ge", "Ge", "Ge", "Ge", "Ge", "Ge", "Ge", "Ge", "Ge", "Ge", "Ge", "Ge", "Ge", "Ge", "Ge", "Ge", "Ge", "Sn", "Ge", "Sn", "Ge", "Sn", "Ge", "Ge", "Ge", "Ge", "Ge", "Ge", "Sn", "Ge"], "positions_A": [[0.0, 0.0, 0.733], [1.998, 0.0, 2.2], [1.998, 1.998, 3.667], [0.0, 1.998, 5.134], [0.0, 0.0, 6.601], [1.998, 0.0, 8.068], [1.998, 1.998, 9.534], [0.0, 1.998, 11.001], [0.0, 3.995, 0.733], [1.998, 3.995, 2.2], [1.998, 5.993, 3.667], [0.0, 5.993, 5.134], [0.0, 3.995, 6.601], [1.998, 3.995, 8.068], [1.998, 5.993, 9.534], [0.0, 5.993, 11.001], [3.995, 0.0, 0.733], [5.993, 0.0, 2.2], [5.993, 1.998, 3.667], [3.995, 1.998, 5.134], [3.995, 0.0, 6.601], [5.993, 0.0, 8.068], [5.993, 1.998, 9.534], [3.995, 1.998, 11.001], [3.995, 3.995, 0.733], [5.993, 3.995, 2.2], [5.993, 5.993, 3.667], [3.995, 5.993, 5.134], [3.995, 3.995, 6.601], [5.993, 3.995, 8.068], [5.993, 5.993, 9.534], [3.995, 5.993, 11.001]]}, "structure_after_relaxing": {"cell_A": [[7.99, 0.0, 0.0], [0.0, 7.99, 0.0], [0.0, 0.0, 11.712]], "symbols": ["Ge", "Ge", "Ge", "Ge", "Ge", "Ge", "Ge", "Ge", "Ge", "Ge", "Ge", "Ge", "Ge", "Ge", "Ge", "Ge", "Ge", "Ge", "Ge", "Sn", "Ge", "Sn", "Ge", "Sn", "Ge", "Ge", "Ge", "Ge", "Ge", "Ge", "Sn", "Ge"], "positions_A": [[0.02, 0.006, 0.732], [1.967, -0.015, 2.223], [1.915, 2.012, 3.563], [0.033, 2.015, 5.069], [0.098, -0.003, 6.455], [1.953, -0.037, 8.044], [1.918, 1.993, 9.43], [0.024, 2.018, 10.984], [0.035, 3.998, 0.75], [1.966, 4.008, 2.219], [1.982, 5.972, 3.661], [0.018, 5.975, 5.095], [0.021, 4.0, 6.54], [1.968, 4.025, 8.056], [1.974, 5.991, 9.549], [0.099, 5.985, 11.084], [3.979, -0.062, 0.837], [6.026, -0.032, 2.197], [6.079, 1.995, 3.583], [3.969, 2.009, 5.083], [3.879, -0.085, 6.565], [6.019, 0.05, 7.967], [6.087, 2.092, 9.501], [3.985, 2.011, 10.991], [3.965, 4.057, 0.856], [6.026, 4.023, 2.197], [6.011, 5.99, 3.683], [3.978, 5.966, 5.108], [3.983, 4.06, 6.649], [6.031, 3.966, 7.98], [5.994, 5.922, 9.635], [3.88, 5.98, 11.099]]}}, "second_layer": {"material": "Ge", "cell": "four atoms", "unstrained_a_by_Vegards_law_A": 5.65, "mean_strain_in_plane_percent": 0.0, "strain_along_growth_axis_percent": 0.0, "mean_tensile_stress_in_plane_GPa": -0.0, "mean_bond_lengths_A": {"Ge–Ge": 2.447}, "band_gap_eV": {"HSE06": 0.812, "HSE06 with spin–orbit coupling": 0.716}, "HSE06_valleys_above_conduction_edge_eV": {"L": [-0.0, -0.0, 0.0, 0.0], "Γ": [0.09], "Δ": [0.24, 0.24, 0.24], "X": [0.44, 0.44, 0.44]}, "r2SCAN_splitting_of_top_two_valence_bands_eV": 0.0, "structure_before_relaxing": {"cell_A": [[3.995, 0.0, 0.0], [0.0, 3.995, 0.0], [0.0, 0.0, 5.65]], "symbols": ["Ge", "Ge", "Ge", "Ge"], "positions_A": [[0.0, 0.0, 0.706], [1.998, 0.0, 2.119], [1.998, 1.998, 3.531], [0.0, 1.998, 4.944]]}, "structure_after_relaxing": {"cell_A": [[3.995, 0.0, 0.0], [0.0, 3.995, 0.0], [0.0, 0.0, 5.65]], "symbols": ["Ge", "Ge", "Ge", "Ge"], "positions_A": [[0.0, 0.0, 0.706], [1.998, 0.0, 2.119], [1.998, 1.998, 3.531], [0.0, 1.998, 4.944]]}}, "superlattice_before_relaxing": {"cell_A": [[7.99, 0.0, 0.0], [0.0, 7.99, 0.0], [0.0, 0.0, 34.517]], "symbols": ["Ge", "Ge", "Ge", "Ge", "Ge", "Ge", "Ge", "Ge", "Ge", "Ge", "Ge", "Ge", "Ge", "Ge", "Ge", "Ge", "Ge", "Ge", "Ge", "Sn", "Ge", "Sn", "Ge", "Sn", "Ge", "Ge", "Ge", "Ge", "Ge", "Ge", "Sn", "Ge", "Ge", "Ge", "Ge", "Ge", "Ge", "Ge", "Ge", "Ge", "Ge", "Ge", "Ge", "Sn", "Ge", "Ge", "Ge", "Ge", "Ge", "Ge", "Ge", "Ge", "Ge", "Ge", "Ge", "Ge", "Ge", "Ge", "Ge", "Ge", "Ge", "Ge", "Ge", "Ge", "Ge", "Ge", "Ge", "Ge", "Ge", "Ge", "Ge", "Ge", "Ge", "Ge", "Ge", "Ge", "Ge", "Ge", "Ge", "Ge", "Ge", "Ge", "Ge", "Ge", "Ge", "Ge", "Ge", "Ge", "Ge", "Ge", "Ge", "Ge", "Ge", "Ge", "Ge", "Ge"], "positions_A": [[0.02, 0.006, 0.732], [1.967, 7.975, 2.223], [1.915, 2.012, 3.563], [0.033, 2.015, 5.069], [0.098, 7.987, 6.455], [1.953, 7.953, 8.044], [1.918, 1.993, 9.43], [0.024, 2.018, 10.984], [0.035, 3.998, 0.75], [1.966, 4.008, 2.219], [1.982, 5.972, 3.661], [0.018, 5.975, 5.095], [0.021, 4.0, 6.54], [1.968, 4.025, 8.056], [1.974, 5.991, 9.549], [0.099, 5.985, 11.084], [3.979, 7.928, 0.837], [6.026, 7.958, 2.197], [6.079, 1.995, 3.583], [3.969, 2.009, 5.083], [3.879, 7.906, 6.565], [6.019, 0.05, 7.967], [6.087, 2.092, 9.501], [3.985, 2.011, 10.991], [3.965, 4.057, 0.856], [6.026, 4.023, 2.197], [6.011, 5.99, 3.683], [3.978, 5.966, 5.108], [3.983, 4.06, 6.649], [6.031, 3.966, 7.98], [5.994, 5.922, 9.635], [3.88, 5.98, 11.099], [0.02, 0.006, 12.444], [1.967, 7.975, 13.934], [1.915, 2.012, 15.275], [0.033, 2.015, 16.781], [0.035, 3.998, 12.461], [1.966, 4.008, 13.93], [1.982, 5.972, 15.373], [0.018, 5.975, 16.807], [3.979, 7.928, 12.548], [6.026, 7.958, 13.908], [6.079, 1.995, 15.295], [3.969, 2.009, 16.795], [3.965, 4.057, 12.567], [6.026, 4.023, 13.908], [6.011, 5.99, 15.394], [3.978, 5.966, 16.82], [7.99, 7.99, 18.274], [1.998, 7.99, 19.686], [1.998, 1.998, 21.099], [7.99, 1.998, 22.511], [7.99, 7.99, 23.924], [1.998, 7.99, 25.336], [1.998, 1.998, 26.749], [7.99, 1.998, 28.161], [7.99, 7.99, 29.574], [1.998, 7.99, 30.986], [1.998, 1.998, 32.399], [7.99, 1.998, 33.811], [7.99, 3.995, 18.274], [1.998, 3.995, 19.686], [1.998, 5.993, 21.099], [7.99, 5.993, 22.511], [7.99, 3.995, 23.924], [1.998, 3.995, 25.336], [1.998, 5.993, 26.749], [7.99, 5.993, 28.161], [7.99, 3.995, 29.574], [1.998, 3.995, 30.986], [1.998, 5.993, 32.399], [7.99, 5.993, 33.811], [3.995, 7.99, 18.274], [5.993, 7.99, 19.686], [5.993, 1.998, 21.099], [3.995, 1.998, 22.511], [3.995, 7.99, 23.924], [5.993, 7.99, 25.336], [5.993, 1.998, 26.749], [3.995, 1.998, 28.161], [3.995, 7.99, 29.574], [5.993, 7.99, 30.986], [5.993, 1.998, 32.399], [3.995, 1.998, 33.811], [3.995, 3.995, 18.274], [5.993, 3.995, 19.686], [5.993, 5.993, 21.099], [3.995, 5.993, 22.511], [3.995, 3.995, 23.924], [5.993, 3.995, 25.336], [5.993, 5.993, 26.749], [3.995, 5.993, 28.161], [3.995, 3.995, 29.574], [5.993, 3.995, 30.986], [5.993, 5.993, 32.399], [3.995, 5.993, 33.811]]}, "superlattice_after_relaxing": {"cell_A": [[7.99, 0.0, 0.0], [0.0, 7.99, 0.0], [0.0, 0.0, 34.517]], "symbols": ["Ge", "Ge", "Ge", "Ge", "Ge", "Ge", "Ge", "Ge", "Ge", "Ge", "Ge", "Ge", "Ge", "Ge", "Ge", "Ge", "Ge", "Ge", "Ge", "Sn", "Ge", "Sn", "Ge", "Sn", "Ge", "Ge", "Ge", "Ge", "Ge", "Ge", "Sn", "Ge", "Ge", "Ge", "Ge", "Ge", "Ge", "Ge", "Ge", "Ge", "Ge", "Ge", "Ge", "Sn", "Ge", "Ge", "Ge", "Ge", "Ge", "Ge", "Ge", "Ge", "Ge", "Ge", "Ge", "Ge", "Ge", "Ge", "Ge", "Ge", "Ge", "Ge", "Ge", "Ge", "Ge", "Ge", "Ge", "Ge", "Ge", "Ge", "Ge", "Ge", "Ge", "Ge", "Ge", "Ge", "Ge", "Ge", "Ge", "Ge", "Ge", "Ge", "Ge", "Ge", "Ge", "Ge", "Ge", "Ge", "Ge", "Ge", "Ge", "Ge", "Ge", "Ge", "Ge", "Ge"], "positions_A": [[-0.004, -0.035, 0.753], [1.985, 7.96, 2.178], [1.912, 2.023, 3.494], [0.053, 2.018, 5.044], [0.103, 7.98, 6.42], [1.948, 7.952, 8.025], [1.914, 1.994, 9.408], [0.027, 2.023, 10.967], [-0.019, 4.024, 0.731], [1.982, 4.022, 2.123], [2.011, 5.96, 3.616], [0.025, 5.97, 5.043], [0.026, 4.006, 6.513], [1.965, 4.027, 8.038], [1.972, 5.99, 9.531], [0.104, 5.982, 11.071], [4.005, 7.987, 0.784], [6.012, 7.97, 2.205], [6.083, 1.994, 3.595], [3.949, 2.013, 5.054], [3.87, 7.912, 6.543], [6.019, 0.052, 7.94], [6.088, 2.095, 9.483], [3.98, 2.017, 10.974], [4.015, 3.993, 0.765], [6.01, 4.007, 2.202], [5.984, 5.987, 3.665], [3.974, 5.961, 5.103], [3.978, 4.054, 6.635], [6.033, 3.968, 7.958], [5.991, 5.923, 9.623], [3.87, 5.976, 11.089], [0.022, 0.01, 12.42], [1.961, 7.989, 13.923], [1.911, 1.987, 15.327], [-0.023, 1.994, 16.785], [0.048, 3.996, 12.458], [1.959, 4.003, 13.974], [1.97, 6.008, 15.387], [-0.008, 6.0, 16.82], [3.971, 7.931, 12.529], [6.026, 7.959, 13.874], [6.075, 1.998, 15.245], [4.015, 1.995, 16.8], [3.945, 4.055, 12.569], [6.026, 4.031, 13.878], [6.018, 5.996, 15.36], [4.001, 6.0, 16.787], [7.978, 7.997, 18.233], [1.98, 7.974, 19.674], [2.002, 1.999, 21.076], [7.993, 1.998, 22.503], [7.994, 8.002, 23.943], [2.003, 7.994, 25.354], [2.003, 1.997, 26.772], [7.994, 1.997, 28.188], [7.996, 7.99, 29.606], [2.004, 7.991, 31.027], [1.999, 1.993, 32.458], [7.985, 1.989, 33.875], [7.982, 3.992, 18.223], [1.98, 4.013, 19.67], [1.971, 5.992, 21.111], [7.995, 5.992, 22.556], [7.994, 3.983, 23.944], [2.003, 3.99, 25.354], [2.0, 5.991, 26.768], [7.994, 5.99, 28.189], [7.995, 3.992, 29.61], [2.004, 3.988, 31.031], [2.011, 5.991, 32.44], [7.981, 5.995, 33.817], [4.006, 7.9, 18.307], [6.01, 7.97, 19.695], [5.99, 2.0, 21.085], [3.994, 1.998, 22.506], [3.995, 7.99, 23.927], [5.992, 7.993, 25.352], [5.992, 1.997, 26.773], [3.996, 1.997, 28.187], [3.994, 7.992, 29.601], [5.991, 7.993, 31.012], [5.996, 1.989, 32.444], [4.005, 1.99, 33.872], [4.002, 4.09, 18.297], [6.01, 4.018, 19.686], [6.021, 5.991, 21.128], [3.993, 5.992, 22.507], [3.995, 3.995, 23.928], [5.991, 3.99, 25.352], [5.995, 5.991, 26.769], [3.996, 5.99, 28.188], [3.996, 3.989, 29.605], [5.992, 3.988, 31.023], [5.983, 5.996, 32.419], [4.008, 5.995, 33.868]]}, "run_times": ["r²SCAN+rVV10 relaxation of the 32-atom cell in our DFT code (32 atoms): 19 s on 16 vCPUs (AMD EPYC).", "HSE06 levels of the 32-atom cell in our DFT code (32 atoms): 31 s on 16 vCPUs (Intel Xeon).", "r²SCAN+rVV10 relaxation of a random cell of 256 atoms in our DFT code, 4 runs (256 atoms): 279 to 317 s each on 32 vCPUs (AMD EPYC).", "HSE06 levels of a random cell of 256 atoms in our DFT code, 4 runs (256 atoms): 26 to 32 s each on one H200."]}